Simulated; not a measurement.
{"compound": "Ti(C5Me5)(C3H3N2)Cl2", "formula": "C13H18Cl2N2Ti", "g_per_mol": 321.1, "ligands_with_charges_guessed_from_their_bond_lengths": {"C5Me5": "Cc1c(C)c(C)[c-](C)c1C, bound by 5 C", "C3H3N2": "c1cn[n-]c1, bound by 2 N", "Cl": "[Cl-], bound by 1 Cl"}, "crystal": "The start is a measured structure (at 193 K, Irfan Saeed et al., 2009, doi:10.1021/ic9004246; COD 4302246). As it's used here, it's in P2_1/c and is made of molecules, with 4 C13H18Cl2N2Ti in a primitive cell.", "method": "Plane-wave PAW DFT in VASP 6.6.1, at 520 eV, without spin–orbit coupling. rev-vdW-DF2 relaxed the crystal, with its cell and in its starting symmetry unless a mode at Γ proved clearly unstable, and the free molecule. r²SCAN-D4, r²SCAN+rVV10 and, in all but the dearest crystals, PBE0-D4 are single points on those structures. The compound is taken to stay this crystal and to evaporate whole: melting, other crystal forms, the loss of a ligand and decomposition weren't calculated, so a value doesn't show that it can be sublimed. Each molecule is in a cube that keeps it over 9 Å from its images, with a dipole correction. The crystal's k-mesh is 3×2×1 for its energies, in a primitive cell of 6.8×13.2×16.0 Å, and repeats over at least 10.5 Å for its relaxation. PBE0's exact exchange is cut off at 7 Å in both phases. No larger or smaller molecule was tried in the vapour. Its vibrations weren't calculated, so it has no vapour pressure, and the crystal's stability is untested.", "known_errors": ["In a check against measurements, rev-vdW-DF2 met our marks for enthalpies and temperatures, but missed our mark for changes between like compounds. They're mostly halides, carbonyls, cyclopentadienyls and β-diketonates, with no amide or alkoxide. Some vibrations, single points and gases' shapes were redone after its first scores.", "On 69 measured crystals the enthalpy's mean error was 13% in rev-vdW-DF2, 13% in r²SCAN-D4, 19% in r²SCAN+rVV10 and 11% in PBE0-D4, with biases of +8%, +3%, +17% and +3%. Part of that is the measurements', as two of one compound differ by 13% on average, in the 39 that have several. In rev-vdW-DF2 the change between 92 like pairs was off by 14 kJ/mol (81% of its mean size), with the right sign in 40 of the 53 changes of 10 kJ/mol or more.", "On 29, the kelvins at which a measured pressure is reached were off by 8%, 12%, 8% and 12%, in that order of methods, and the pressures by a mean 1.0, 1.6, 1.0 and 1.7 powers of ten. For the 16 metal-organics, hypothetical packings included, log10 of the calculated pressure over the measured one averaged +1.2, +1.9, +0.1 and +2.4, and 9 M(acac)3's entropies of sublimation were 12 to 20% too high, which r²SCAN+rVV10's high enthalpies offset.", "Hypothetical packings were off by 24% in 25 enthalpies and 15% in 6 temperatures, in rev-vdW-DF2. The worst temperature, ZrBr4's, was off by -44%.", "A second DFT program, our DFT code, repeated 44 early crystals' static energies on the same structures. It differed by a mean 1.5% in r²SCAN+rVV10, but was always lower in rev-vdW-DF2: by 4 to 7% for compounds with carbon, and by up to 18% for halides.", "In small crystals, 680 eV (six tested) or finer grids (five) moved the static energies by 0.6% at most. Another 3 Å on the least vacuum and the mesh's least repeat (eleven) moved them by up to 0.3%, or 2% in SbI3. A larger cell for the vibrations moved six crystals' entropies by up to 1.6%, and their lowest optical modes by up to 7%, but in 39 whose first cell had forces of over 0.04 eV/Å it moved the entropy by up to 6%, and in 17 of those a low mode by 10 to 58%. ", "For a random 30 early molecules of over 35 atoms, a longer search of the gas's shapes, from another seed, gained at most 0.6 kJ/mol (0.3% of the static energy). "], "spin": {"net_unpaired_electrons": "0", "about": "No other spin of the crystal's own molecule was calculated."}, "sublimation": [{"change": "Ti(C5Me5)(C3H3N2)Cl2, crystal → Ti(C5Me5)(C3H3N2)Cl2, gas", "static_energy_kJ_per_mol": {"rev-vdW-DF2": 126.8, "r²SCAN-D4": 114.1, "r²SCAN+rVV10": 131.9, "PBE0-D4": 112.9, "range": "19.0 kJ/mol, 16% of their mean size"}, "enthalpy_at_298_K_kJ_per_mol_guessed_as_2RT_less": {"rev-vdW-DF2": 121.9, "r²SCAN-D4": 109.1, "r²SCAN+rVV10": 126.9, "PBE0-D4": 107.9, "range": "19.0 kJ/mol, 16% of their mean size"}}], "parts_of_the_first_static_energy_kJ_per_mol": {"parting_the_rigid_molecules_in_rev-vdW-DF2": 134.3, "their_relaxing_in_the_gas_in_rev-vdW-DF2": -7.5, "the_D4_term_of_r²SCAN-D4": 66.4, "the_D4_term_of_PBE0-D4": 110.7}, "in_rev-vdW-DF2": {"mean_bonds_Å": {"measured": {"Ti–Cl": 2.306, "Ti–N": 2.045, "Ti–C": 2.369}, "relaxed_crystal": {"Ti–Cl": 2.304, "Ti–N": 2.048, "Ti–C": 2.372}, "gas": {"Ti–Cl": 2.271, "Ti–N": 2.054, "Ti–C": 2.376}}, "crystal": {"density_g_per_cm3": 1.498, "short_contacts_between_molecules_Å": {"C···H": 2.64, "Cl···H": 2.78, "N···H": 2.68, "Ti···C": 4.34}, "space_group": "P2_1/c", "hall_symbol": "-P 2ybc", "cell_Å_and_degrees": [6.761, 15.993, 14.633, 90.0, 115.918, 90.0], "fractional_sites": "Ti 0.7075 0.9113 0.7493; Cl 0.6180 0.8829 0.8813; Cl 0.4567 0.8213 0.6340; N 0.6248 0.0345 0.7487; N 0.5981 0.0122 0.6539; C 0.5353 0.1493 0.6522; C 0.5884 0.1172 0.7492; C 0.5460 0.0806 0.5946; C 0.1635 0.8954 0.9849; C 0.1529 0.0427 0.8358; C 0.9728 0.7322 0.8539; C 0.0081 0.9652 0.6172; C 0.9079 0.7716 0.6276; C 0.0760 0.8898 0.8723; C 0.0764 0.9550 0.8061; C 0.0005 0.8150 0.8136; C 0.0086 0.9201 0.7068; C 0.9638 0.8334 0.7117; H 0.4956 0.2139 0.6277; H 0.6004 0.1493 0.8168; H 0.5216 0.0781 0.5161; H 0.1659 0.9599 0.0115; H 0.0692 0.8562 0.0136; H 0.3353 0.8725 0.0191; H 0.3253 0.0484 0.8475; H 0.0537 0.0875 0.7763; H 0.1472 0.0611 0.9070; H 0.9327 0.7398 0.9186; H 0.8405 0.6953 0.7954; H 0.1260 0.6954 0.8806; H 0.1699 0.9580 0.6165; H 0.8843 0.9401 0.5447; H 0.9770 0.0325 0.6194; H 0.0612 0.7432 0.6326; H 0.8014 0.7212 0.6315; H 0.8242 0.8014 0.5525"}, "gas": {"Ti(C5Me5)(C3H3N2)Cl2": {"search": "The learned potential OrbMol-v2 relaxed 24 shaken starts, with any groups turned, and no other isomer tried. DFT relaxed the shape that it has in the crystal's start, and the potential's lowest. They ended within 0.3 kJ/mol. One ring was then turned halfway to its next atom and it was relaxed again, which gained under 0.3 kJ/mol, if anything.", "ligand_atoms_at_bonding_distance": "Ti has 5 C and 2 Cl and 2 N", "dipole_D": 5.43, "structure_Å": "Ti 0.360 -0.157 -0.329; Cl 1.216 -2.243 -0.579; Cl 2.101 1.031 -1.181; N -1.309 -0.634 -1.428; N -0.944 0.646 -1.696; C -2.749 0.186 -2.916; C -2.399 -0.937 -2.150; C -1.800 1.166 -2.590; C 1.256 -1.812 2.601; C -1.804 -1.762 1.732; C 2.477 1.073 2.111; C -2.534 1.221 0.898; C 0.145 2.962 1.020; C 0.535 -0.649 2.002; C -0.850 -0.612 1.649; C 1.078 0.653 1.794; C -1.171 0.725 1.260; C 0.023 1.503 1.328; H -3.567 0.271 -3.624; H -2.853 -1.923 -2.099; H -1.685 2.182 -2.956; H 0.813 -2.767 2.291; H 2.316 -1.829 2.312; H 1.206 -1.755 3.703; H -2.166 -1.894 2.767; H -2.682 -1.603 1.091; H -1.325 -2.704 1.425; H 3.196 0.264 1.919; H 2.785 1.940 1.512; H 2.558 1.347 3.178; H -3.132 1.384 1.811; H -2.489 2.175 0.355; H -3.082 0.502 0.271; H -0.044 3.567 1.924; H 1.149 3.209 0.650; H -0.578 3.277 0.254"}}}, "run_times": ["r²SCAN single point on a molecule, to choose its spin, in VASP (36 atoms): 99 s on 16 vCPUs (AMD EPYC).", "rev-vdW-DF2 relaxation of a crystal and its cell in VASP (144 atoms): 1,602 s on 16 vCPUs (Intel Xeon).", "single points on a crystal, up to r²SCAN+rVV10, in VASP (144 atoms): 1,094 s on 16 vCPUs (AMD EPYC).", "single points on a crystal, up to PBE0, in VASP (144 atoms): 6,985 s on 32 vCPUs (AMD EPYC).", "rev-vdW-DF2 single point on a molecule in its crystal's shape, in VASP (36 atoms): 132 s on 16 vCPUs (Intel Xeon).", "a search of a molecule's shapes, with the learned potential OrbMol-v2 (36 atoms): 86 s on 8 vCPUs (Intel Xeon).", "rev-vdW-DF2 relaxation of a molecule in VASP, 3 runs (36 atoms): 1,072 to 1,185 s each on 16 vCPUs (AMD EPYC).", "single points on a molecule, up to r²SCAN+rVV10, in VASP (36 atoms): 391 s on 16 vCPUs (AMD EPYC).", "single points on a molecule, up to PBE0, in VASP (36 atoms): 305 s on 16 vCPUs (AMD EPYC)."]}